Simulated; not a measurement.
{"step": "CH3CH2CH3* → CH3CH2CH2* + H*", "face": "Ni(111)", "about": "Part of a network of reactions for the thermal atomic layer deposition of Ni on itself. The slab was cut from the crystal at rev-vdW-DF2's lattice (a = 3.497 Å), and is 6.1 Å thick, with its lowest 50% of atoms held. It's a magnet in rev-vdW-DF2, with up to 0.7 μB on an atom, and the learned potentials that proposed its structures take no spin. In rev-vdW-DF2's tests of this slab with Cl, CO and an adatom, a finer k-mesh than the energies' moved an energy of adsorption by up to 0.01 eV (0.8%), a wider cell (where the site was the same) by 0.007 eV (0.4%), and more held layers by 0.01 eV (0.6%), where the percentages are of those energies' mean size. r²SCAN+rVV10 makes the clean slab a stronger magnet than rev-vdW-DF2 does (0.81 μB an atom against 0.65), and can stand apart on it: counted from CH₄ and H₂, it puts a C atom 0.48 eV higher, against at most 0.13 on the pure metals without spin.", "method": "Plane-wave PAW DFT in our DFT code. rev-vdW-DF2 made the structures and vibrations, from starts that learned potentials proposed, and r²SCAN+rVV10, optB88-vdW and RPBE are single points on those structures. optB88-vdW is close kin to rev-vdW-DF2, so their agreement shows little, and RPBE has no dispersion, so it binds large fragments too weakly. A star marks what is adsorbed. Each fragment is alone in its cell on a clean face, where a film that grows is crowded and rough. Energies are electronic, with no zero-point energy unless they say so. The slab is Ni64, with its lowest 32 atoms held, in a cell of 0.85 nm² by 25 Å, with a dipole correction. Its k-mesh is 2×2 shifted for structures and 3×3 shifted for energies, which are extrapolated from a Gaussian smearing of 0.2 eV. Each energy had a search for lower electronic states. rev-vdW-DF2's also tested for a magnet, and the other methods have spin only where it found one. Wavenumbers are with the slab held still, so by the reduced mass the stretch of a bond to one of its atoms is too low, by up to about half where that atom is much the lighter. Reactants and products are each at their lowest found, and apart, from runs that aren't among those timed here. Free molecules and solids were relaxed in rev-vdW-DF2 too, in cells and meshes of their own, and each method has one cutoff for them and the slab. Atoms count as bonded within 1.22 times the sum of their covalent radii plus 0.1 Å, and hollows of different stacking aren't told apart.", "search": "The learned potential PET-MAD began 18 scans and 40 guesses with the bonds half made, and refined the lowest, which it also tried at 24 other places. Another learned potential climbed from 32 copies of the lowest tops. DFT tried 3 of the lowest paths, and a lower one may exist. Moves between sites and conformers are taken to be faster than the step. One calculator jumped between all these structures, which is the likely cause of any warning on its trajectory's energy.", "known_errors": ["Against 15 barriers of small molecules on Ru, Rh, Ir and NiAl, derived from measurements (three are those of functionals that match molecular beams, one of them RPBE), the mean absolute error was 0.41 eV (46% of the mean size) in rev-vdW-DF2, 0.50 (55%) in r²SCAN+rVV10, 0.35 (39%) in optB88-vdW and 0.16 (18%) in RPBE. On average rev-vdW-DF2 put the 7 from the gas 0.56 eV (77%) too low, the 5 splittings on the surface 0.29 eV (31%) too low and the 3 recombinations 0.28 eV (22%) too high. In rev-vdW-DF2, 29 differences between them of over 0.2 eV (0.87 on average) were 58% off, and 86% had the right sign. So rev-vdW-DF2 missed our pass mark (0.2 eV and 25%, with differences under 50% off and 85% right in sign). RPBE met it. Trends between faces are barely tested. No measured case had a halogen, a precursor or a large ligand, or was on Mo or a silicide.", "A random 162 steps were searched again on PET-MAD alone, about three times as hard and from another seed. In rev-vdW-DF2 its top was over 0.1 eV lower (about 14% of a typical barrier) in 24, and that much higher in 11. Only 10 of the lower ones were converged saddles that lead to the products, and those were at most 0.5 eV lower.", "As a test of the program alone, VASP made r²SCAN+rVV10 single points on the same structures for 1099 steps of smaller fragments without spin. Its barriers differed from our DFT code's by a mean 0.004 eV (0.6% of their mean size), and by at most 0.03."], "outcome": "The top is a saddle that was converged on DFT's forces, with a negative curvature along its mode. DFT relaxations from its two sides gave the structures before and after it. Those could stop at 0.05 eV/Å, so either may be a shelf and no true minimum.", "top_above_the_reactants_eV": {"rev-vdW-DF2": 0.74, "r²SCAN+rVV10": 0.83, "optB88-vdW": 0.84, "RPBE": 1.07, "range": "0.33 eV, 38% of their mean size (0.10 eV without RPBE)"}, "top_above_the_free_molecule_eV": {"rev-vdW-DF2": 0.39, "r²SCAN+rVV10": 0.39, "optB88-vdW": 0.4, "RPBE": 1.31, "range": "0.92 eV, 148% of their mean size (0.01 eV without RPBE)", "signs": "agree"}, "reaction_energy_eV": {"rev-vdW-DF2": 0.08, "r²SCAN+rVV10": 0.01, "optB88-vdW": 0.27, "RPBE": 0.66, "range": "0.65 eV, 255% of their mean size (0.26 eV without RPBE)", "signs": "too near zero to tell"}, "rates": {"about": "By transition-state theory, at kT/h over the highest in free energy of the top and the two sides, with no tunnelling, diffusion or count of equivalent paths. Where two fragments meet, a constant is per site, and is to be multiplied by both coverages. The adsorbate's atoms vibrate harmonically on a rigid slab, with imaginary modes and those under 50 cm⁻¹ raised to that, which understates the entropy of what is loosely bound.", "°C": [200, 300, 400], "forward": {"rev-vdW-DF2_zero_point_change_to_the_top_eV": -0.16, "rev-vdW-DF2_prefactor_over_the_top_at_300_°C_per_s": "5.1e+11", "log10_rate_constant_per_s": {"rev-vdW-DF2": [5.4, 6.6, 7.4], "r²SCAN+rVV10": [4.5, 5.8, 6.7], "optB88-vdW": [4.4, 5.7, 6.6], "RPBE": [1.9, 3.7, 4.9], "range": [3.5, 2.9, 2.5], "range_without_RPBE": [1.0, 0.9, 0.8]}}, "backward": {"rev-vdW-DF2_zero_point_change_to_the_top_eV": 0.02, "rev-vdW-DF2_prefactor_over_the_top_at_300_°C_per_s": "3.2e+13", "log10_rate_constant_per_s": {"rev-vdW-DF2": [6.1, 7.5, 8.4], "r²SCAN+rVV10": [4.4, 6.1, 7.2], "optB88-vdW": [7.1, 8.3, 9.1], "RPBE": [8.8, 9.7, 10.3], "range": [4.4, 3.6, 3.1], "range_without_RPBE": [2.7, 2.2, 1.9]}}, "from_the_gas": {"about": "Of an ideal gas that is trapped at every collision, and then either leaves or takes this step, on 15 sites a nm².", "collisions_per_site_and_s_at_10_Pa": [12000.0, 11000.0, 10000.0], "log10_chance_per_collision": {"rev-vdW-DF2": [-6.2, -5.6, -5.2], "r²SCAN+rVV10": [-6.2, -5.6, -5.2], "optB88-vdW": [-6.3, -5.7, -5.2], "RPBE": [-16.0, -13.7, -12.0], "range": [9.8, 8.1, 6.8], "range_without_RPBE": [0.1, 0.1, 0.0]}}}, "in_rev-vdW-DF2": {"apart": {"CH3CH2CH3*": "no bond to the slab", "CH3CH2CH2*": "C to 3 Ni; C to 1 Ni; H to 1 Ni", "H*": "H to 3 Ni"}, "along_the_path": {"before": {"eV_against_the_top_on_the_structures_mesh": -0.74, "parting_C8–H11_Å": 1.11, "bonded": "no bond to the slab"}, "top": {"eV_against_the_top_on_the_structures_mesh": 0.0, "parting_C8–H11_Å": 1.61, "bonded": "C to 1 Ni; H to 1 Ni"}, "after": {"eV_against_the_top_on_the_structures_mesh": -0.35, "parting_C8–H11_Å": 2.54, "bonded": "C to 1 Ni; H to 3 Ni"}}, "at_the_top": {"bonds_to_the_slab_Å": {"C8–Ni(s)": [2.1], "H11–Ni(s)": [1.57]}, "own_bonds_Å": {"C1–C5": 1.52, "C5–C8": 1.52}, "bader_charge_e": -0.11, "bader_charges_e": {"C1": 0.02, "C5": 0.06, "C8": -0.15}, "work_function_eV": {"clean": 5.33, "with_it": 4.6}, "d_band_centre_of_the_bonded_atoms_when_clean_eV": -1.46, "moment_of_the_cell_μB": {"clean": 41.45, "with_it": 40.75}, "largest_move_of_a_slab_atom_Å": 0.19, "wavenumbers_cm-1": "853i 51 75 96 137 162 246 348 370 503 674 764 865 927 991 1052 1097 1161 1232 1307 1357 1377 1401 1423 1436 1569 2849 2880 2901 2909 2967 2993 3010", "structure_Å": "C1 0.00 0.00 3.34; H2 -0.34 -0.84 3.96; H3 0.85 0.49 3.85; H4 0.39 -0.43 2.40; C5 -1.13 0.98 3.07; H6 -1.97 0.47 2.57; H7 -1.54 1.34 4.04; C8 -0.73 2.22 2.29; H9 -1.54 2.96 2.22; H10 0.16 2.71 2.70; H11 0.20 1.56 1.14; Ni(s) -0.86 2.22 0.19"}}, "notes": ["In RPBE the reactant lies above the free molecule at this structure, so that method's rates here mean little.", "No barrier was sought between the gas and its adsorbed state."], "run_times": ["a search for a fragment's poses with the learned potential PET-MAD (75 atoms): 459 s on 16 vCPUs (AMD EPYC).", "a search for a step's saddles with the learned potential PET-MAD (75 atoms): 558 s on 16 vCPUs (AMD EPYC).", "rev-vdW-DF2 search for a saddle and its ends in our DFT code, with the learned potential PET-MAD choosing the steps (75 atoms): 4,151 s on 16 vCPUs (Intel Xeon).", "rev-vdW-DF2 relaxation of a slab in our DFT code (64 atoms): 78 s on 16 vCPUs (AMD EPYC).", "rev-vdW-DF2 single point on a slab in our DFT code, with a search for lower electronic states, 3 runs (64 to 75 atoms): 123 to 264 s each on 16 vCPUs (AMD EPYC, Intel Xeon).", "r²SCAN+rVV10 single point on a slab in our DFT code, with a search for lower electronic states, 2 runs (64 to 75 atoms): 440 to 859 s each on 16 vCPUs (AMD EPYC).", "optB88-vdW single point on a slab in our DFT code, with a search for lower electronic states, 2 runs (64 to 75 atoms): 169 to 463 s each on 16 vCPUs (AMD EPYC, Intel Xeon).", "RPBE single point on a slab in our DFT code, with a search for lower electronic states, 2 runs (64 to 75 atoms): 187 to 333 s each on 16 vCPUs (Intel Xeon).", "searches for saddles and their ends with a learned potential, and not DFT (75 atoms): 22 s on one shared H100.", "rev-vdW-DF2 force constants of an adsorbate by finite differences in our DFT code, 2 runs (75 atoms): 932 to 1,300 s each on 16 vCPUs (Intel Xeon)."]}